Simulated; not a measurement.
{"material": "monolayer BiOI on HfSiS", "family": "contacts to monolayer semiconductors", "design": {"channel": "BiOI", "contact": "HfSiS", "face": null}, "system": "monolayer BiOI on HfSiS", "channel": "BiOI", "contact": "HfSiS", "contact_structure": "ZrSiS type", "contact_face": "(001)", "method": "One unstrained sheet on a slab of the contact, relaxed in r²SCAN+rVV10 by our DFT code, with 0.1 eV of Gaussian smearing, from a structure that the learned potential PET-MAD had chosen and relaxed. The Fermi level and the electrostatic potential are from r²SCAN+rVV10 single points in our DFT code. The work of separation is from r²SCAN+rVV10 single points on the whole and its two parts, in our DFT code. The free sheet's HSE06 band edges, from our DFT code, with spin–orbit shifts from HSE06 runs with and without the coupling in our DFT code, are placed by the electrostatic potential at the sheet's innermost atoms. The values are the cells' weighted mean. The check against measurements used spin–orbit shifts from r²SCAN+rVV10 in VASP, and wasn't repeated with the shifts that are used here.", "check_against_measurements": {"summary": "Against published spectra of 18 monolayers on clean conductors (such as those of Bruix et al.), hole barriers were 0.20 eV off (root mean square, and 0.64 at worst), and the change from one channel to another 0.13 eV off, while three monolayer transistors' electron barriers (Xing et al. and Liu et al.) were 0.16 to 0.63 eV under the calculated ones. The change from one contact to another is much less sure: in those spectra it was 0.23 eV off, no better than predicting no change (0.20), and in devices, mostly of thicker flakes that were calculated as one sheet, it was 0.34 eV off against 0.42, a gain that rests on one laboratory's series, with only 5 of 14 large calculated changes measured at half their size or more. One more measured contact gave no result, as its relaxation didn't settle. A later comparison, with one spectrum each of MoSSe, WSSe, PtTe₂, phosphorene, arsenene and PbI₂ (such as that of Sakano et al.), was worse: their hole barriers were 0.38 eV off (0.73 for phosphorene), and a change of channel 0.41 eV, against 0.73 for predicting none. Beyond those, only the dichalcogenides of Mo and W, PtSe₂, InSe and GaSe were compared. The other properties, the metallic compounds and most of the other contacts weren't.", "properties": {"electron barrier": {"bar": "missed, with an error of 0.23 eV in a change of contact in spectra, against 0.20 for predicting no change, though it met the bar in devices and, over all the spectra, for a change of channel", "least_change_taken_as_resolved": "0.45 eV"}, "hole barrier": {"bar": "missed, with an error of 0.23 eV in a change of contact in spectra, against 0.20 for predicting no change, though it met the bar in devices and, over all the spectra, for a change of channel", "least_change_taken_as_resolved": "0.45 eV"}}, "failed": {"a barrier's change between two contacts, against spectra": "an error in a change of 0.23 eV, against a bar of 0.40 and 0.20 for predicting no change, though it beat that against devices"}}, "limits": "This is an ideal, clean and static contact to an undoped sheet, unlike a metal that is evaporated straight onto one. The free sheet's edges are moved rigidly, which leaves out the contact's screening of the gap and the mixing of their states. Barriers read from transistors can be far lower. Only pure Fe, Co and Ni have spin, and no charge density wave is looked for, though a contact's free top layer can relax into one. The sheet can shift one thin slab's work function by up to about 0.3 eV.", "caution": "Some of these results are doubtful; see the notes after them.", "definitions": "The electron barrier is the sheet's conduction edge less the Fermi level, and the hole barrier the Fermi level less its valence edge. The spacing is between the two facing planes of atoms. The work of separation parts the two without letting either relax.", "free_sheet": {"structure": "matlockite type", "lattice_A": [3.984, 3.984], "ionisation_energy_eV": 6.767, "electron_affinity_eV": 4.824}, "values": {"electron_barrier_eV": -0.106, "hole_barrier_eV": 2.05, "work_function_of_slab_underside_eV": 4.783, "vacuum_level_change_on_adding_sheet_eV": -0.048, "rigid_work_of_separation_J_per_m2": 0.236, "spacing_between_outer_planes_A": 3.481}, "cells": [{"contact_thickness": "2 layers", "contact_strains": [0.0125, 0.0125], "area_A2": 63.5, "weight": 1, "values": {"electron_barrier_eV": -0.106, "hole_barrier_eV": 2.05, "work_function_of_slab_underside_eV": 4.783, "vacuum_level_change_on_adding_sheet_eV": -0.048, "rigid_work_of_separation_J_per_m2": 0.236, "spacing_between_outer_planes_A": 3.481}, "largest_force_eV_per_A": 0.025, "structure_from_learned_potential": {"cell_A": [[7.969, 0.0, 0.0], [0.0, 7.969, 0.0], [0.0, 0.0, 37.728]], "symbols": ["Bi", "I", "Bi", "O", "O", "I", "Bi", "I", "Bi", "O", "O", "I", "Bi", "I", "Bi", "O", "O", "I", "Bi", "I", "Bi", "O", "O", "I", "S", "S", "S", "S", "S", "Hf", "Hf", "Hf", "Hf", "Hf", "Si", "Si", "Si", "Si", "Si", "Si", "Si", "Si", "Si", "Si", "Hf", "Hf", "Hf", "Hf", "Hf", "S", "S", "S", "S", "S", "S", "S", "S", "S", "S", "Hf", "Hf", "Hf", "Hf", "Hf", "Si", "Si", "Si", "Si", "Si", "Si", "Si", "Si", "Si", "Si", "Hf", "Hf", "Hf", "Hf", "Hf", "S", "S", "S", "S", "S"], "positions_A": [[0.233, 1.012, 28.859], [2.223, 3.002, 30.727], [2.224, 3.004, 26.419], [0.235, 3.009, 27.636], [2.229, 1.01, 27.63], [0.27, 1.07, 24.548], [0.235, 4.996, 28.861], [2.223, 6.988, 30.728], [2.222, 6.987, 26.418], [0.236, 6.99, 27.631], [2.222, 4.999, 27.63], [0.184, 5.04, 24.523], [4.217, 1.014, 28.86], [6.208, 3.002, 30.728], [6.206, 3.004, 26.417], [4.217, 3.001, 27.635], [6.213, 1.011, 27.634], [4.272, 0.976, 24.54], [4.22, 4.999, 28.862], [6.208, 6.988, 30.727], [6.207, 6.987, 26.419], [4.216, 6.982, 27.631], [6.205, 4.998, 27.634], [4.184, 4.943, 24.512], [6.378, 3.178, 21.09], [3.171, 1.594, 21.061], [0.002, -0.021, 21.057], [4.787, 6.388, 21.068], [1.611, 4.778, 21.063], [3.991, 3.982, 20.128], [0.799, 2.387, 20.122], [5.581, 0.795, 20.124], [2.395, 7.168, 20.112], [7.176, 5.571, 20.126], [4.782, 2.388, 18.005], [1.593, 0.794, 18.002], [6.375, 7.169, 18.004], [3.19, 5.574, 18.003], [-0.001, 3.981, 18.004], [5.58, 4.779, 18.005], [2.393, 3.187, 18.003], [7.173, 1.592, 18.004], [3.986, -0.0, 18.002], [0.798, 6.372, 18.002], [6.375, 3.188, 15.879], [3.188, 1.594, 15.879], [0.0, 0.0, 15.879], [4.781, 6.375, 15.879], [1.594, 4.781, 15.879], [3.984, 3.984, 15.0], [0.797, 2.391, 15.0], [5.578, 0.797, 15.0], [2.391, 7.172, 15.0], [7.172, 5.578, 15.0], [6.375, 3.188, 13.084], [3.188, 1.594, 13.084], [0.0, 0.0, 13.084], [4.781, 6.375, 13.084], [1.594, 4.781, 13.084], [3.984, 3.984, 12.206], [0.797, 2.391, 12.206], [5.578, 0.797, 12.206], [2.391, 7.172, 12.206], [7.172, 5.578, 12.206], [4.781, 2.391, 10.079], [1.594, 0.797, 10.079], [6.375, 7.172, 10.079], [3.188, 5.578, 10.079], [0.0, 3.984, 10.079], [5.578, 4.781, 10.079], [2.391, 3.188, 10.079], [7.172, 1.594, 10.079], [3.984, 0.0, 10.079], [0.797, 6.375, 10.079], [6.375, 3.188, 7.965], [3.188, 1.594, 7.965], [0.0, 0.0, 7.965], [4.781, 6.375, 7.965], [1.594, 4.781, 7.965], [3.984, 3.984, 7.0], [0.797, 2.391, 7.0], [5.578, 0.797, 7.0], [2.391, 7.172, 7.0], [7.172, 5.578, 7.0]]}, "structure_after_dft": {"cell_A": [[7.969, 0.0, 0.0], [0.0, 7.969, 0.0], [0.0, 0.0, 37.728]], "symbols": ["Bi", "I", "Bi", "O", "O", "I", "Bi", "I", "Bi", "O", "O", "I", "Bi", "I", "Bi", "O", "O", "I", "Bi", "I", "Bi", "O", "O", "I", "S", "S", "S", "S", "S", "Hf", "Hf", "Hf", "Hf", "Hf", "Si", "Si", "Si", "Si", "Si", "Si", "Si", "Si", "Si", "Si", "Hf", "Hf", "Hf", "Hf", "Hf", "S", "S", "S", "S", "S", "S", "S", "S", "S", "S", "Hf", "Hf", "Hf", "Hf", "Hf", "Si", "Si", "Si", "Si", "Si", "Si", "Si", "Si", "Si", "Si", "Hf", "Hf", "Hf", "Hf", "Hf", "S", "S", "S", "S", "S"], "positions_A": [[0.229, 1.01, 28.862], [2.223, 3.004, 30.712], [2.225, 3.004, 26.424], [0.232, 3.01, 27.643], [2.228, 1.01, 27.64], [0.257, 1.053, 24.587], [0.232, 4.994, 28.864], [2.224, 6.989, 30.712], [2.222, 6.987, 26.427], [0.234, 6.991, 27.64], [2.22, 4.998, 27.64], [0.191, 5.025, 24.564], [4.215, 1.014, 28.863], [6.208, 3.004, 30.713], [6.209, 3.005, 26.42], [4.215, 3.0, 27.643], [6.211, 1.011, 27.643], [4.252, 0.975, 24.571], [4.218, 4.997, 28.864], [6.208, 6.988, 30.712], [6.206, 6.989, 26.423], [4.214, 6.983, 27.64], [6.203, 4.997, 27.643], [4.187, 4.952, 24.555], [6.376, 3.184, 21.117], [3.17, 1.603, 21.079], [-0.002, -0.017, 21.073], [4.789, 6.393, 21.089], [1.611, 4.781, 21.083], [3.986, 3.986, 20.121], [0.797, 2.392, 20.118], [5.579, 0.798, 20.118], [2.393, 7.173, 20.116], [7.173, 5.578, 20.119], [4.782, 2.393, 18.005], [1.593, 0.798, 18.001], [6.376, 7.172, 18.003], [3.19, 5.579, 18.003], [-0.0, 3.984, 18.004], [5.58, 4.781, 18.006], [2.391, 3.189, 18.003], [7.171, 1.595, 18.004], [3.986, 0.002, 18.002], [0.798, 6.374, 18.002], [6.375, 3.188, 15.862], [3.188, 1.594, 15.862], [0.0, 0.0, 15.862], [4.781, 6.375, 15.862], [1.594, 4.781, 15.862], [3.984, 3.984, 14.991], [0.797, 2.391, 14.991], [5.578, 0.797, 14.991], [2.391, 7.172, 14.991], [7.172, 5.578, 14.991], [6.375, 3.188, 13.084], [3.188, 1.594, 13.084], [0.0, 0.0, 13.084], [4.781, 6.375, 13.084], [1.594, 4.781, 13.084], [3.984, 3.984, 12.214], [0.797, 2.391, 12.214], [5.578, 0.797, 12.214], [2.391, 7.172, 12.214], [7.172, 5.578, 12.214], [4.781, 2.391, 10.073], [1.594, 0.797, 10.073], [6.375, 7.172, 10.073], [3.188, 5.578, 10.073], [0.0, 3.984, 10.073], [5.578, 4.781, 10.073], [2.391, 3.188, 10.073], [7.172, 1.594, 10.073], [3.984, 0.0, 10.073], [0.797, 6.375, 10.073], [6.375, 3.188, 7.958], [3.188, 1.594, 7.958], [0.0, 0.0, 7.958], [4.781, 6.375, 7.958], [1.594, 4.781, 7.958], [3.984, 3.984, 6.977], [0.797, 2.391, 6.977], [5.578, 0.797, 6.977], [2.391, 7.172, 6.977], [7.172, 5.578, 6.977]]}}], "notes_on_the_results": {"notes": ["in the slab's own method the sheet's conduction edge lies at +0.05 eV from the Fermi level, so with 0.1 eV of smearing electrons enter that band and hold the Fermi level there; the electron barrier uses HSE06's edge with its spin–orbit shift, which lies at −0.16 eV from that one", "a negative electron barrier means that there is none, and its size is overstated, by up to 0.16 eV, since in the slab's own method, which has no spin–orbit coupling, that band begins to fill so much later"]}, "run_times": ["starting structure from the learned potential PET-MAD (84 atoms): 36 s on 16 vCPUs (AMD EPYC).", "r²SCAN+rVV10 relaxation in our DFT code (84 atoms): 280 s on 16 vCPUs (AMD EPYC).", "r²SCAN+rVV10 single point in our DFT code (84 atoms): 309 s on 60 vCPUs (Intel Xeon).", "r²SCAN+rVV10 single points on the whole and its two parts in our DFT code (84 atoms): 383 s on 16 vCPUs (AMD EPYC).", "HSE06 run on the free sheet of BiOI for its spin–orbit shifts, without the coupling, started from r²SCAN, in our DFT code (6 atoms): 30 s on 16 vCPUs (Intel Xeon).", "HSE06 run on the free sheet of BiOI for its spin–orbit shifts, with the coupling, started from r²SCAN, in our DFT code (6 atoms): 369 s on 16 vCPUs (Intel Xeon)."]}